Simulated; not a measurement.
{"formula": "ZrTi4", "space_group": "I4/m", "property": "optical response and colour of a metal", "method": {"name": "r²SCAN", "program": "dft", "known_error": "In our tests on 21 metals, its reflectance near 633 nm missed the measured one by 4 percentage points in the median, but by 19 to 28 in copper, TiN and AuAl₂, and in an earlier test by 38 in VN."}, "notes": ["The spectrum is that of independent particles, without local fields or spin–orbit coupling. The free electrons' damping isn't calculated, but taken as 0.1 eV. The transitions between bands are smeared by 0.1 eV, and their lifetimes, which would smooth peaks and dips, are left out.", "A reflectance is a flat surface's at normal incidence, and the colour is that of its mirror reflection in daylight. They and ε are means over polarisations. The film is free-standing and has that mean ε, and the sunlight is AM1.5G. The sphere is far smaller than the wavelength, and a value for a range is a mean over photon energy. The dip is the lowest clear local minimum from 390 to 750 nm, and its place is only rough.", "The lowest plasmon is taken as the first energy at which ε₁ rises through zero with an ε₂ under 2, or under 5 if that zero is sharp. The strongest peak of energy loss can lie far higher. Over 8 eV ε₁ often grazes zero, so the plasmon can be many eV wide, and another zero could have counted. Its energy hasn't been tested against measurement."], "values": {"unscreened_plasma_energy_of_free_electrons_eV": 3.43, "least_unscreened_plasma_energy_over_polarisations_eV": 3.12, "polarisation_of_plasmon_and_onset": "across c", "lowest_plasmon_eV": 9.14, "interband_onset_eV": null, "reflectance_percent": {"450 nm": 52, "550 nm": 54, "633 nm": 57, "650 nm": 58}, "permittivity_at_633_nm": {"ε1": -3.2, "ε2": 19}, "dip_in_reflectance": {"wavelength_nm": 420, "reflectance_percent": 51}, "interband_ε2": {"0.5 eV": 103, "0.75 eV": 47, "1 eV": 39, "1.25 eV": 34, "1.5 eV": 26, "2 eV": 19, "3 eV": 16, "5 eV": 7.6}, "plasmonic_quality_−ε1/ε2_at_633_nm": 0.17, "colour_CIELAB": {"L*": 79, "a*": 1, "b*": 2, "C*": 3}, "sunlight_absorbed_by_an_opaque_piece_percent": 37, "daylight_through_a_10_nm_film_percent": 24, "width_of_hyperbolic_range_eV": 0.0, "absorption_of_a_small_sphere_in_water_um2_per_um3": {"400 to 700 nm": 15, "700 to 1350 nm": 4.8}, "mean_interband_ε2_from_800_to_2500_nm": 43}, "structure": {"cell": {"a": 6.634, "c": 4.201}, "sites": [["Zr", "2a", 0, 0, 0], ["Ti", "8h", 0.192, 0.4071, 0]], "relaxed_in": "r²SCAN", "starting_structure": "a calculated one from the Alexandria database"}, "ground_state": {"method": "r²SCAN", "program": "dft", "energy_above_hull_meV_per_atom": 100, "magnetic_order": "none"}, "notes_on_the_results": {"notes": ["The free electrons' plasma energy is 3.43 eV (3.6 across c and 3.1 along c). The plasmon is given for light polarised across c, where the crystal conducts best. That polarisation's ε₁ first rises through zero at 2.96 eV, but with an ε₂ of 16 that is too damped to count as a plasmon. The lowest zero that is sharp, or has little loss, is the plasmon at 9.14 eV. By axis, the lowest plasmons are: none under 8 eV (a zero at 2.96 eV is too damped) across c and 7.20 eV (a zero at 0.12 eV is too damped) along c.", "Up to 8 eV, the mean ε₂ of the transitions between bands has a local peak of 5.2 at 7.5 eV. For light polarised across c, the ε₂ of the transitions between bands is already over 1 at 0.3 eV, the lowest energy that is looked at, so no onset is given. A clear window, in which it stays under 1 just above the plasmon, is looked for only where the plasmon lies under 5 eV.", "At 633 nm, depending on the polarisation, it reflects 56% across c and 58% along c, a contrast of 2 points.", "The absorption of a small sphere of it in water has no strong, clear peak between 0.5 and 5 eV, but rises to 59 μm² per μm³ by 5 eV. The sphere's plasmon needs ε₁ near −3.5 and a small ε₂.", "From 2.96 eV to 3.23 eV, ε₁ is negative for one polarisation and positive for another. But to count as hyperbolic it has to be larger in size than ε₂ in both, and no such range is 0.05 eV wide. Within that stretch it comes nearest at 3.12 eV, where ε is 0.56 + 17i across c and −1.9 + 16i along c."]}, "run_times": {"this_property": ["r²SCAN single point with independent-particle optics (5 atoms, 640 k-points, 320-point k-mesh for the optics, 84 bands, k·p interpolation between the k-points): 43 s on 4 vCPUs (AMD EPYC)."]}}